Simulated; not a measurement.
{"material": "amorphous SiO₂/largely crystalline HfO₂ with an oxide layer of 75% Lu and 25% Ga", "family": "dipole layers between amorphous silica and largely crystalline hafnia", "design": {"dopant": "Ga", "codopant": "Lu", "share": 75}, "added_cations_1e14_per_cm2": {"Ga": 1.81, "Lu": 5.44}, "method": "Learned potentials made this structure. NEP89 quenched the two films, and PET-MAD relaxed them, and then, with every mass set to 25 u, melted the middle of the stack at 5000 K, held it at 3200 K for 4.5 ps, cooled it to 1400 K in 9 ps and then to 100 K, and relaxed it. r²SCAN at 500 eV (PAW, Γ point, dipole correction) then relaxed it for up to 12 steps, towards 0.12 eV/Å. Atoms tagged 0 stayed where the potentials put them, and those tagged 2 moved as one body. The undoped stacks' and crystalline oxides' values were calculated beforehand in the DFT code, with the same PAW files. A threshold shift is the vacuum step of a blank, which is the same stack with a layer of HfO₂, less this stack's.", "check_against_measurements": "This method missed its check: for six elements, differences between mean shifts were 0.32 V off, where 0.25 was allowed and predicting no change gives 0.44. That supports a large change's direction, and not its size. The other quantities are unchecked. No measured shift was compared for Ga. No measured shift was compared for Lu.", "limits": "There is no silicon channel, gate metal or fixed charge, and the layer was put at the interface by hand. The potentials have no explicit long-range electrostatics. PET-MAD's energies favour large dipoles more than r²SCAN's do, so it probably exaggerates differences between layers. The slab's free faces can set its gap. The melt's height is fixed by an assumed volume for each oxide, which the added thickness mostly repeats.", "note": "This is one small glass. Its step scatters from glass to glass by 0.6 to 1.2 V, depending on the layer, so only the mean of many is a prediction. A state's shares are as the DFT code divides it among the atoms, and another division would give other shares.", "zero_of_the_shifts": "The blank only adds HfO₂ to HfO₂, which should shift nothing, yet its vacuum step lies 0.26 ± 0.05 V from that of the stack with no layer, for an unknown cause. So the zero of these shifts is unsure by about that much, and those from the blank were mostly more negative than the measured ones. This layer's mean shift is negative from the blank and positive from the stack with no layer, so the calculation doesn't show which way it moves a threshold.", "threshold_shift_of_all_cells_V": {"mean": -0.138, "standard_error": 0.07, "cells": 128, "mean_from_the_stack_with_no_layer": 0.127}, "r2SCAN": {"vacuum_step_hafnia_less_silica_eV": -0.701, "slab_gap_eV": 4.373, "highest_filled_state_shares": {"O": 0.92, "Si": 0.0, "Hf": 0.04, "Lu": 0.04, "Ga": 0.0}, "lowest_empty_state_shares": {"O": 0.61, "Si": 0.12, "Hf": 0.09, "Lu": 0.15, "Ga": 0.03}, "threshold_shift_V": -0.265, "largest_force_left_eV_per_angstrom": 0.105, "dopants": {"Ga": {"effective_coordination_number": 4.2, "oxygen_bond_angstrom": 1.869, "share_of_its_oxygens_on_Si": 0.11, "share_of_its_oxygens_on_Hf": 0.89}, "Lu": {"effective_coordination_number": 5.33, "oxygen_bond_angstrom": 2.22, "share_of_its_oxygens_on_Si": 0.32, "share_of_its_oxygens_on_Hf": 0.87}}, "Si_O_Si_bridges": 43, "oxygens_on_one_Si": 10, "O_O_bonds": 0}, "HSE06_on_that_structure": {"vacuum_step_hafnia_less_silica_eV": -0.741, "slab_gap_eV": 5.404}, "structure_from_the_learned_potentials": {"cell_angstrom": [10.5, 10.5, 29.0], "elements": "O Si Si Si O O O Si O O O O O O O Si O O Si Si O O Si O O Si O O Si O Si O Si O Si O O O Si O O O O O Si Si O O O Si O O O O Si O O Si O O O O O Si O Si O Si Si Si O O O O Hf O O O Hf Hf O Hf O Hf Hf O O Hf O O O O Hf O O O O Hf Hf O O O Hf O O Hf O O O O Hf O Hf Hf O O Hf Hf Hf O O O O O O O O O Hf O O Hf Hf Hf Hf O O O O Hf O O O O Lu Lu Lu O O O O O Lu O O O O O Ga Lu Ga O O Lu", "tags": "00010101100101010011101101110001011110000001000010010101011110101100010112121211111222221212111212222222112122211212121121221211112122121122211111111111111111111111", "positions_angstrom": [[7.743, 0.365, 5.658], [9.655, 6.299, 8.277], [7.18, 1.645, 6.533], [8.976, 6.501, 11.36], [1.966, 5.513, 5.86], [2.909, 4.044, 9.804], [10.245, 7.582, 7.492], [2.565, 9.497, 10.394], [0.971, 2.86, 10.866], [6.762, 8.245, 5.463], [7.498, 1.3, 8.111], [1.773, 0.287, 11.023], [8.402, 5.485, 7.626], [3.407, 9.016, 17.767], [0.429, 5.288, 8.198], [9.304, 1.262, 12.526], [3.124, 0.401, 6.884], [3.268, 7.054, 7.622], [1.777, 7.943, 14.831], [2.029, 4.099, 11.144], [7.398, 6.731, 11.222], [9.973, 4.476, 5.906], [5.761, 6.72, 11.19], [6.85, 10.004, 10.252], [5.882, 6.712, 7.451], [1.179, 7.056, 11.951], [7.99, 0.503, 13.204], [5.785, 2.015, 14.377], [1.796, 0.036, 7.754], [5.55, 1.588, 6.333], [4.544, 6.226, 8.209], [1.286, 3.872, 16.376], [3.195, 3.532, 8.301], [9.396, 6.504, 9.812], [8.807, 4.08, 13.4], [8.729, 2.774, 12.448], [9.236, 5.252, 12.352], [1.057, 1.199, 8.649], [6.973, 10.341, 8.66], [4.412, 6.795, 5.324], [4.245, 4.676, 7.826], [9.366, 8.758, 5.472], [4.045, 2.17, 8.409], [2.818, 3.929, 12.537], [7.913, 9.271, 6.052], [8.308, 4.665, 6.229], [7.144, 5.593, 5.425], [2.264, 9.379, 8.8], [10.031, 3.807, 14.505], [2.872, 6.86, 6.044], [5.365, 10.351, 8.302], [4.956, 6.558, 9.758], [7.734, 9.245, 7.701], [4.109, 9.882, 10.547], [6.051, 6.814, 5.839], [9.764, 0.916, 10.947], [7.751, 3.126, 6.203], [6.466, 0.594, 13.806], [0.102, 1.094, 13.463], [5.515, 8.21, 11.792], [1.636, 6.85, 13.554], [1.903, 3.441, 7.289], [10.12, 7.549, 11.941], [0.908, 4.65, 6.766], [1.332, 5.595, 11.265], [5.546, 9.715, 11.247], [0.64, 10.018, 6.783], [0.274, 8.526, 6.292], [4.538, 0.976, 7.451], [0.727, 1.346, 10.311], [1.712, 7.989, 5.654], [6.212, 10.067, 15.042], [5.853, 5.523, 17.924], [2.166, 5.78, 21.855], [4.712, 2.238, 19.509], [10.139, 2.285, 21.648], [6.0, 7.527, 19.904], [2.167, 9.28, 21.858], [1.929, 4.062, 18.339], [4.596, 5.752, 19.616], [2.803, 2.412, 14.663], [9.8, 5.826, 19.568], [3.037, 8.978, 14.587], [3.632, 9.279, 23.255], [6.297, 0.536, 22.153], [7.412, 2.287, 21.856], [4.884, 5.785, 21.671], [6.297, 7.534, 22.154], [0.746, 0.484, 19.992], [4.927, 0.533, 23.628], [3.504, 4.014, 19.786], [7.743, 4.036, 23.672], [9.908, 9.288, 19.495], [2.043, 7.037, 16.113], [0.747, 4.0, 20.023], [7.409, 9.286, 21.858], [0.741, 9.199, 17.871], [3.632, 2.279, 23.255], [8.889, 2.284, 23.236], [10.181, 7.534, 23.603], [7.741, 0.537, 23.671], [10.138, 5.783, 21.648], [3.631, 5.779, 23.253], [4.884, 9.285, 21.672], [0.787, 7.634, 19.972], [2.019, 7.472, 18.252], [2.484, 7.529, 23.671], [8.708, 2.74, 17.623], [2.484, 4.029, 23.671], [4.928, 7.531, 23.628], [1.052, 0.529, 22.136], [3.726, 0.491, 16.13], [10.21, 2.447, 16.213], [1.052, 4.029, 22.133], [6.017, 0.571, 19.969], [2.484, 0.529, 23.676], [4.308, 2.326, 15.977], [8.889, 5.783, 23.236], [9.855, 2.253, 19.618], [8.944, 0.76, 16.065], [10.183, 4.031, 23.604], [8.754, 7.601, 19.717], [10.18, 0.534, 23.604], [4.928, 4.033, 23.629], [3.302, 5.707, 17.874], [4.885, 2.286, 21.672], [5.959, 2.406, 17.718], [8.708, 3.998, 19.872], [4.719, 9.312, 19.506], [0.476, 8.93, 14.907], [2.167, 2.278, 21.857], [7.331, 4.062, 18.377], [1.052, 7.53, 22.133], [8.888, 9.284, 23.236], [4.686, 9.175, 16.036], [7.411, 5.785, 21.856], [4.283, 4.475, 15.294], [6.052, 3.982, 19.997], [7.742, 7.534, 23.67], [6.297, 4.035, 22.154], [10.137, 9.284, 21.648], [5.942, 9.417, 17.797], [3.477, 7.478, 19.73], [8.759, 0.558, 19.367], [1.921, 0.482, 14.309], [5.421, 4.084, 13.468], [7.469, 0.568, 17.667], [0.683, 2.294, 18.131], [0.953, 0.792, 16.134], [0.768, 5.804, 18.219], [8.437, 5.696, 17.974], [2.122, 8.174, 11.237], [7.288, 7.526, 18.124], [5.224, 5.585, 12.15], [5.337, 7.312, 15.961], [3.341, 2.529, 17.778], [7.38, 4.384, 14.061], [3.566, 0.534, 19.569], [4.594, 5.803, 16.523], [1.869, 4.41, 14.445], [10.068, 9.763, 16.314], [5.542, 0.241, 12.501], [8.714, 9.098, 17.539], [2.089, 0.509, 18.047]]}, "structure_after_r2SCAN": {"cell_angstrom": [10.5, 10.5, 29.0], "elements": "O Si Si Si O O O Si O O O O O O O Si O O Si Si O O Si O O Si O O Si O Si O Si O Si O O O Si O O O O O Si Si O O O Si O O O O Si O O Si O O O O O Si O Si O Si Si Si O O O O Hf O O O Hf Hf O Hf O Hf Hf O O Hf O O O O Hf O O O O Hf Hf O O O Hf O O Hf O O O O Hf O Hf Hf O O Hf Hf Hf O O O O O O O O O Hf O O Hf Hf Hf Hf O O O O Hf O O O O Lu Lu Lu O O O O O Lu O O O O O Ga Lu Ga O O Lu", "tags": "00010101100101010011101101110001011110000001000010010101011110101100010112121211111222221212111212222222112122211212121121221211112122121122211111111111111111111111", "positions_angstrom": [[7.743, 0.365, 5.658], [9.655, 6.299, 8.277], [7.18, 1.645, 6.533], [8.904, 6.554, 11.321], [1.966, 5.513, 5.86], [2.907, 4.022, 9.781], [10.245, 7.582, 7.492], [2.558, 9.533, 10.381], [0.871, 2.901, 10.762], [6.762, 8.245, 5.463], [7.498, 1.3, 8.111], [1.759, 0.321, 11.04], [8.402, 5.485, 7.626], [3.354, 8.744, 17.344], [0.429, 5.288, 8.198], [9.274, 1.331, 12.449], [3.124, 0.401, 6.884], [3.268, 7.054, 7.622], [1.76, 7.726, 14.517], [1.899, 4.163, 11.009], [7.338, 6.841, 11.218], [9.973, 4.476, 5.906], [5.712, 6.73, 11.177], [6.834, 9.97, 10.243], [5.882, 6.712, 7.451], [1.109, 7.036, 11.729], [8.032, 0.441, 13.052], [5.947, 1.944, 14.3], [1.796, 0.036, 7.754], [5.55, 1.588, 6.333], [4.544, 6.226, 8.209], [1.354, 3.475, 16.019], [3.195, 3.532, 8.301], [9.288, 6.53, 9.769], [8.703, 4.111, 13.297], [8.594, 2.798, 12.32], [9.18, 5.285, 12.268], [1.057, 1.199, 8.649], [6.973, 10.341, 8.66], [4.412, 6.795, 5.324], [4.245, 4.676, 7.826], [9.366, 8.758, 5.472], [4.045, 2.17, 8.409], [2.681, 4.06, 12.384], [7.913, 9.271, 6.052], [8.308, 4.665, 6.229], [7.144, 5.593, 5.425], [2.264, 9.379, 8.8], [9.894, 3.816, 14.385], [2.872, 6.86, 6.044], [5.365, 10.351, 8.302], [4.926, 6.593, 9.739], [7.734, 9.245, 7.701], [4.087, 9.958, 10.545], [6.051, 6.814, 5.839], [9.76, 0.908, 10.911], [7.751, 3.126, 6.203], [6.556, 0.522, 13.737], [0.041, 1.303, 13.468], [5.384, 8.199, 11.788], [1.625, 6.663, 13.246], [1.903, 3.441, 7.289], [10.081, 7.598, 11.822], [0.908, 4.65, 6.766], [1.201, 5.644, 10.92], [5.521, 9.693, 11.226], [0.64, 10.018, 6.783], [0.274, 8.526, 6.292], [4.538, 0.976, 7.451], [0.706, 1.364, 10.283], [1.712, 7.989, 5.654], [6.355, 9.98, 14.971], [5.83, 5.266, 17.522], [2.087, 5.469, 21.45], [4.667, 1.924, 19.135], [10.06, 1.974, 21.243], [5.94, 7.21, 19.52], [2.088, 8.97, 21.453], [1.883, 3.74, 17.992], [4.56, 5.448, 19.225], [2.953, 2.264, 14.205], [9.753, 5.517, 19.157], [2.988, 8.775, 14.292], [3.554, 8.968, 22.85], [6.218, 0.225, 21.748], [7.333, 1.976, 21.451], [4.806, 5.474, 21.266], [6.218, 7.223, 21.748], [0.67, 0.167, 19.586], [4.849, 0.222, 23.223], [3.442, 3.727, 19.418], [7.664, 3.725, 23.267], [9.824, 8.981, 19.094], [2.062, 6.665, 15.69], [0.665, 3.698, 19.628], [7.331, 8.975, 21.453], [0.694, 8.877, 17.491], [3.554, 1.968, 22.85], [8.81, 1.974, 22.831], [10.103, 7.224, 23.198], [7.662, 0.226, 23.266], [10.059, 5.473, 21.243], [3.552, 5.468, 22.848], [4.805, 8.974, 21.267], [0.723, 7.312, 19.567], [1.973, 7.165, 17.885], [2.406, 7.218, 23.266], [8.634, 2.454, 17.145], [2.406, 3.719, 23.266], [4.849, 7.22, 23.223], [0.974, 0.219, 21.731], [3.762, 0.296, 15.648], [10.213, 2.152, 15.738], [0.974, 3.718, 21.728], [5.95, 0.27, 19.598], [2.405, 0.218, 23.271], [4.299, 2.146, 15.694], [8.81, 5.472, 22.83], [9.763, 1.935, 19.204], [9.002, 0.446, 15.704], [10.104, 3.72, 23.199], [8.695, 7.294, 19.326], [10.101, 0.223, 23.199], [4.849, 3.722, 23.224], [3.267, 5.42, 17.507], [4.806, 1.975, 21.267], [5.895, 2.109, 17.347], [8.637, 3.677, 19.455], [4.659, 9.018, 19.135], [0.389, 8.572, 14.576], [2.088, 1.967, 21.452], [7.302, 3.761, 17.951], [0.973, 7.22, 21.728], [8.809, 8.973, 22.831], [4.676, 8.976, 15.729], [7.332, 5.474, 21.451], [4.218, 4.295, 15.018], [5.993, 3.693, 19.584], [7.664, 7.223, 23.265], [6.218, 3.724, 21.749], [10.059, 8.973, 21.243], [5.892, 9.119, 17.463], [3.415, 7.191, 19.335], [8.689, 0.245, 18.921], [2.041, 0.392, 13.952], [5.357, 3.909, 13.22], [7.42, 0.268, 17.16], [0.602, 1.99, 17.742], [1.025, 0.488, 15.752], [0.737, 5.493, 17.81], [8.408, 5.399, 17.576], [2.093, 8.199, 11.164], [7.244, 7.224, 17.732], [5.199, 5.53, 12.054], [5.307, 7.119, 15.548], [3.286, 2.195, 17.463], [7.254, 4.414, 13.9], [3.51, 0.216, 19.202], [4.57, 5.643, 16.179], [1.92, 4.472, 14.321], [10.06, 9.449, 15.948], [5.55, 0.197, 12.488], [8.666, 8.779, 17.126], [1.998, 0.225, 17.718]]}, "run_times": ["melt and quench of 2 cells with the learned potential PET-MAD, 64 runs (164 atoms): 2,304 to 6,166 s each on 4 vCPUs (AMD EPYC, Intel Xeon).", "r²SCAN relaxation, 128 runs (164 atoms): 111 to 1,505 s each on 16 vCPUs (AMD EPYC, Intel Xeon).", "HSE06 single point, 4 runs (164 atoms): 470 to 1,416 s each on 16 vCPUs (AMD EPYC, Intel Xeon)."]}